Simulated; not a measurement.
{"material": "amorphous Ge₂₃Si₆Se₇₁", "nominal_atomic_percent": {"Ge": 23.0, "Se": 71.0, "Si": 6.0}, "how_its_cells_were_made": "A learned potential (a NEP) cooled 6 melts of about 100 atoms (starting temperature 1200 K) at 0.7 K/ps, under 0.3 GPa, and another, PET-MAD, annealed them. VASP, in r²SCAN+rVV10 without spin, then relaxed each glass's atoms and volume at 0 K. The melts were cooled under a load, which was chosen to bring six trial glasses near their measured densities. So fast a quench leaves more disorder than a real glass has, and the composition may really crystallise or unmix.", "cell": "Number 4 of 6. One cell's values scatter about the glass's.", "atoms_in_the_cell": {"Ge": 23, "Se": 71, "Si": 6}, "structure": {"method": "A learned potential's quench, last relaxed in r²SCAN+rVV10 by our DFT code.", "cubic_cell_side_angstrom": 14.632, "positions_angstrom": {"Ge": [[6.16, 0.18, 5.88], [10.61, 11.59, 0.45], [2.84, 6.21, 11.88], [11.64, 7.25, 3.79], [7.92, 1.21, 9.71], [8.04, 12.94, 8.59], [9.44, 0.91, 6.53], [8.89, 9.58, 8.37], [12.0, 4.05, 2.23], [3.11, 4.95, 1.53], [2.35, 10.58, 6.5], [0.63, 1.87, 8.18], [12.85, 9.7, 2.38], [3.97, 4.94, 9.36], [5.29, 12.76, 0.3], [13.92, 3.66, 5.42], [8.23, 7.28, 13.34], [1.89, 11.09, 9.99], [9.34, 7.11, 6.58], [3.15, 10.95, 2.77], [13.8, 9.6, 7.96], [11.87, 0.45, 1.25], [0.69, 14.29, 11.14]], "Se": [[14.24, 0.36, 1.28], [10.79, 2.03, 2.62], [2.89, 13.27, 2.93], [3.86, 9.85, 4.79], [3.75, 1.31, 1.14], [6.08, 1.49, 1.11], [8.8, 3.5, 14.51], [9.21, 7.32, 8.96], [13.48, 7.9, 9.6], [9.23, 13.98, 10.32], [3.75, 4.03, 11.54], [3.45, 7.33, 1.63], [0.57, 9.05, 6.14], [2.89, 3.7, 3.39], [5.92, 6.34, 6.64], [10.26, 5.6, 2.78], [7.01, 7.59, 0.71], [2.9, 1.52, 8.8], [14.51, 11.63, 8.91], [7.82, 1.5, 4.87], [14.32, 11.43, 3.04], [4.87, 10.56, 1.21], [4.47, 7.8, 12.63], [3.58, 14.21, 14.12], [12.42, 10.13, 0.07], [14.09, 12.88, 12.56], [0.42, 1.61, 5.82], [1.3, 4.4, 0.03], [0.3, 5.25, 6.88], [10.8, 13.18, 2.21], [10.77, 10.89, 9.01], [8.16, 9.18, 11.93], [9.94, 12.36, 12.97], [14.24, 4.15, 3.11], [9.07, 2.58, 8.24], [5.7, 12.52, 5.49], [3.79, 3.33, 7.61], [7.11, 5.67, 11.98], [0.82, 1.54, 12.58], [4.12, 1.06, 5.2], [1.94, 12.92, 6.48], [8.54, 9.3, 6.05], [10.84, 9.48, 3.61], [3.5, 10.13, 8.53], [11.68, 6.67, 6.13], [11.64, 0.74, 13.55], [13.76, 7.52, 2.74], [7.02, 10.89, 9.12], [13.75, 9.27, 11.48], [14.37, 3.99, 8.77], [1.42, 9.54, 11.8], [11.72, 1.02, 6.06], [8.6, 10.42, 0.95], [0.93, 6.27, 13.32], [10.45, 3.87, 11.46], [6.81, 2.23, 11.5], [12.64, 4.21, 14.56], [9.17, 13.16, 6.55], [10.52, 6.89, 13.78], [7.88, 5.43, 5.74], [6.19, 14.59, 8.47], [1.21, 10.35, 1.57], [11.61, 3.43, 5.99], [2.77, 13.24, 10.6], [6.19, 12.01, 12.85], [6.12, 5.97, 8.98], [11.86, 10.54, 6.96], [4.98, 4.55, 0.1], [6.69, 13.96, 1.81], [13.91, 0.28, 9.31], [2.4, 6.72, 9.6]], "Si": [[8.16, 10.97, 13.4], [10.61, 4.62, 13.66], [4.97, 6.82, 0.02], [8.33, 3.78, 12.29], [3.63, 13.46, 5.05], [13.88, 0.25, 13.66]]}}, "density": {"method": "The volume that VASP's r²SCAN+rVV10 gave after the learned potential's quench.", "known_error": "It was about 4% under the measured density in 32 chalcogenide glasses and films.", "g_per_cm3": 3.95}, "thermal_conductivity": {"method": "Calculated by the harmonic theory of Allen and Feldman, in r²SCAN+rVV10 without spin, by our plane-wave PAW DFT code. That relaxed the cell's atoms again at its volume, to 0.003 eV/Å, and found its force constants by perturbation theory, at 300 eV and Γ. They were interpolated to 4×4×4 wavevectors, with the long-ranged forces of the Born charges. A mode's diffusivity sums its couplings to the others by the heat flux, and we gave that sum's delta function a Gaussian's standard deviation of 0.42 meV, which is four spacings of the lower half of the modes. The modes have Bose–Einstein statistics, and the structure is frozen at every temperature. Anharmonicity, the long free paths of sound waves, any electrons' heat and a film's interfaces are left out.", "known_error": "It usually reads low, and it failed its check on changes. For about 35 chalcogenide glasses and films at room temperature, it gave a median of about 0.75 of the measured value, and 0.6 to 1.15 for eight in ten. Most bulk selenides read about 0.7, as did Ge₂Sb₂Te₅, the best-measured film, while one laboratory's films and two Te-rich glasses mostly read high. It followed the changes among bulk Ge–Ga–Se glasses, but among like tellurides it did worse than assuming none. Other temperatures are unchecked, and many such glasses soften or crystallise below 600 K.", "at_300_k_w_per_m_k": 0.138, "along_x_y_and_z_at_300_k_w_per_m_k": [0.148, 0.152, 0.114], "by_temperature_w_per_m_k": {"100 K": 0.122, "150 K": 0.131, "200 K": 0.135, "250 K": 0.137, "300 K": 0.138, "400 K": 0.14, "500 K": 0.14, "600 K": 0.141}}, "dielectric_response": {"method": "Perturbation theory in r²SCAN+rVV10 by our DFT code, on one shifted k-point, with the ions' part from the harmonic modes at Γ. One soft mode can dominate that part in a cell.", "known_error": "These weren't checked against measurements, and defect levels in a quenched cell's gap can inflate them. In 99 chalcogenide cells the electronic constant was a median 6% above that of a method in VASP, and the static one 9%.", "electronic_dielectric_constant": 5.71, "static_dielectric_constant": 8.62, "mean_born_charges_e": {"Ge": 2.36, "Se": -0.96, "Si": 2.3}}, "run_times": ["r²SCAN+rVV10 relaxation, perturbation theory with a field and Allen–Feldman sums in our DFT code (100 atoms): 1,213 s on 16 vCPUs (AMD EPYC)."]}